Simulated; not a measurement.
{"formula": "MnAl2Br2Cl6", "space_group": "C2/m", "property": "band gap and magnetic moments under pressure", "method": {"name": "r²SCAN+U+rVV10 (U = 1.7 eV on Mn), from cells of slightly less and more volume with the shape and atoms relaxed, at 0 K", "program": "dft", "known_error": "In our tests of r²SCAN on nine mostly stiff crystals without moments, the gap's dE/d ln V was on average 1.0 eV from the measured one and its dE/dP 7 meV per GPa, though a soft crystal's error per GPa can be many times that, and those tests say nothing of a magnet's slopes."}, "notes": ["Its molecules, chains or layers are only weakly bound to one another, so the modulus, and any slope per GPa, is rough.", "The remaining notes are on the crystal's structure and ground state.", "In our tests on five chlorides and bromides, the gap in r²SCAN with a U was up to 1.5 eV too narrow.", "r²SCAN+U+rVV10 can choose the wrong magnetic order, or give one to a crystal that really has none."], "caution": "Some of these results are doubtful; see the notes after them.", "values": {"gap_slope_with_pressure_meV_per_GPa": -108, "gap_slope_with_log_volume_eV": 1.02, "least_direct_gap_slope_with_log_volume_eV": 0.88, "log_moment_slope_with_log_volume": 0.01, "hydrostatic_bulk_modulus_GPa": 9.4}, "structure": {"cell": {"a": 12.827, "b": 7.712, "c": 6.151, "beta": 93.64}, "sites": [["Mn", "2a", 0, 0, 0], ["Al", "4i", 0.1782, 0, 0.6394], ["Br", "4i", 0.1784, 0, 0.2626], ["Cl", "4i", 0.3352, 0, 0.7578], ["Cl", "8j", 0.0876, 0.2161, 0.7572]], "relaxed_in": "r²SCAN+U+rVV10 (U = 1.7 eV on Mn)", "starting_structure": "a calculated one from the Open Quantum Materials Database"}, "ground_state": {"method": "r²SCAN+U+rVV10", "program": "dft", "energy_above_hull_meV_per_atom": 48, "band_gap_eV": 4.48, "magnetic_order": "antiferromagnetic"}, "notes_on_the_results": {"notes": ["With 2% less and more volume (steps of 0.02 in ln V), and the shape and atoms relaxed, in the same magnetic order, the pressure changes by +0.21 and −0.17 GPa, which is a bulk modulus of 9.4 GPa. Each 1% of volume changes a by 0.22%, b by 0.64% and c by 0.14%, and the angles too.", "The r²SCAN+U+rVV10 gap changes by −21 meV when squeezed and by +19 meV when stretched, so dE/d ln V is 1.02 eV and dE/dP is −108.0 meV per GPa.", "The least direct gap changes by −20 meV when squeezed and by +16 meV when stretched, so its dE/d ln V is 0.88 eV and its dE/dP is −93.7 meV per GPa.", "The integral of the spin density's size, which is 0.46 μB per atom, changes by −0.01% when squeezed and by +0.01% when stretched, so d ln m/d ln V is 0.01.", "A slope of under 1 eV in the volume is within the method's error, so even its sign is unsure.", "The remaining notes are on the crystal's structure and ground state.", "The crystal's relaxation moved far from the starting structure."]}, "run_times": {"this_property": ["r²SCAN+U+rVV10 relaxation in a fixed cell, 9 runs (22 atoms, 60 k-points, spin-polarised): from 18 s (1 step) to 55 s (6 steps) on 16 vCPUs (Intel Xeon), summing to 4.9 min.", "r²SCAN+U+rVV10 single point with band energies, 3 runs (22 atoms, 60 k-points, bands at 28 k-points, spin-polarised): 21 to 33 s each on 16 vCPUs (Intel Xeon), summing to 82 s.", "Together these used 1.7 vCPU-hours."]}}